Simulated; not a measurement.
{"formula": "NiTa2O6", "space_group": "P4_2/mnm", "property": "pair of antisites", "of": {"defect": "Ni and Ta on each other's sites", "charge": 0}, "method": {"name": "r²SCAN+U (U = 2.4 eV on Ni) supercell, relaxed in a fixed cell", "program": "dft", "known_error": "It wasn't checked against measurement; in seven tests a larger cell changed it by up to 0.34 eV, and may change it by more where the two atoms aren't neighbours or leave their sites."}, "notes": ["Two nearby atoms of unlike elements, from among Ni and Ta, were exchanged in an antiferromagnetic supercell of 108 atoms that repeats every 10.3 Å, and all atoms were relaxed in the fixed cell.", "Only the neutral defect was calculated, though in a crystal with a gap a charged one may cost less.", "The values leave out spin–orbit coupling.", "The remaining notes are on the crystal's structure and ground state.", "In our tests on oxides of divalent Mn or Ni, the gap in r²SCAN with a U was mostly too narrow, by up to 1.8 eV.", "r²SCAN+U can choose the wrong magnetic order, or give one to a crystal that really has none."], "caution": "Some of these results are doubtful; see the notes after them.", "values": {"energy_to_exchange_two_nearby_atoms_eV": 0.83}, "structure": {"cell": {"a": 4.73, "c": 9.114}, "sites": [["Ni", "2a", 0, 0, 0], ["Ta", "4e", 0, 0, 0.3314], ["O", "4f", 0.31, 0.31, 0], ["O", "8j", 0.2971, 0.2971, 0.3255]], "relaxed_in": "r²SCAN+U (U = 2.4 eV on Ni)", "starting_structure": "a measured one from the Crystallography Open Database"}, "ground_state": {"method": "r²SCAN+U", "program": "dft", "energy_above_hull_meV_per_atom": 0, "magnetic_order": "antiferromagnetic"}, "notes_on_the_results": {"notes": ["The pair is Ni–Ta (3.02 Å), whose exchange takes 0.83 eV.", "The mean distance to the atoms that were nearest to each site goes from 2.09 to 1.99 Å with Ta on Ni's site (6 O, which end at 1.89 to 2.07 Å) and from 1.98 to 2.08 Å with Ni on Ta's site (6 O).", "The exchanged atoms' moments: Ni +1.7 μB, against +1.7 on its own site. Each is counted in a sphere whose size follows the atom's shortest bond, so part of a change can come from that. The crystal's gap in r²SCAN+U is 3.37 eV, and the swap leaves no level deep in it, and no free electrons or holes. Its filled levels lie up to about 0.2 eV above the valence band.", "With a U, electrons can settle in several states. Those beside the swap weren't fully searched, and no start moved an electron between atoms, so a lower state may have been missed.", "A learned potential (PET-OMat) gave DFT its first guess, and found no other low minimum by pushing the atoms around this pair, leaving aside any in which it goes back."]}, "run_times": {"this_property": ["The learned potential PET-OMat, relaxations of a supercell with an antisite pair (108 atoms, 1 defect position): 76 s on 16 vCPUs (AMD EPYC).", "r²SCAN+U relaxation in a fixed cell (108 atoms, 8 k-points, spin-polarised, 5 steps): 7 s on one H100 GPU.", "r²SCAN+U relaxation in a fixed cell (108 atoms, 8 k-points, spin-polarised, 6 steps): 2.4 min on 16 vCPUs (AMD EPYC).", "r²SCAN+U single point, 2 runs (108 atoms, 8 k-points, spin-polarised): 5 s each on one H100 GPU.", "r²SCAN+U single point, 2 runs (108 atoms, spin-polarised): 70 s (8 k-points) and 2.1 min (12 k-points) on 16 vCPUs (AMD EPYC).", "r²SCAN+U single point, 2 runs (36 atoms, spin-polarised): 2.1 min (24 k-points) and 2.6 min (36 k-points) on 4 vCPUs (Intel Xeon).", "Together these used 2.2 vCPU-hours and 18 s of an H100.", "Its runs, timed or not, include those on the perfect crystal."]}}